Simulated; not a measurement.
{"material": "amorphous Y₂O₃ on InGaAs₂", "family": "amorphous insulators on silicon, germanium and other cubic channels", "design": {"channel": "InGaAs2", "host": "Y", "guest": null, "share": 0.5, "nitrogen": 0}, "what": "one periodic stack of amorphous Y₂O₃ and InGaAs₂(001), with two interfaces", "formula": "Ga24In24Y54As40O93", "method": "A stack is periodic, with two abrupt interfaces on InGaAs₂(001), and has no native oxide, interlayer, hydrogen or fixed charge. Both of the channel's faces end in Ga and In. The insulator has just enough extra anions to take the electrons of the faces' cut bonds. The channel is an unstrained, ordered cell of eight atoms, and not a random alloy. The insulator was melted and quenched between the faces by the learned potential PET-MAD, with every mass set to 25 u, under restraints that keep the channel whole, its back bonds free of anions, the anions apart and the film unpolarised. Then r²SCAN relaxed it for up to about eight steps at one k-point, with the channel's inner planes held, and lined up the two sides by the potentials at their atoms. The insulator's edges are medians over 6 cells of the glass alone, which PET-MAD quenched and r²SCAN relaxed. They are from PBE0 with 1/ε∞ of exact exchange, in one snapshot of PET-MAD's zero-point and 300 K vibrations. The channel's edges are HSE06's at r²SCAN's lattice, with the valence edge raised as spin–orbit coupling raises r²SCAN's. The code is our DFT code, but for the channel's lattice and spin–orbit shift and the glass's ε∞, which are VASP's.", "check_against_measurements": {"summary": "This method failed its check, against internal photoemission from one group on 12 channels and photoemission from seven groups on silicon. Between channels, a change in the insulator's conduction edge over the channel's valence edge was 0.68 eV off (root mean square), where 0.5 was allowed and predicting no change gives 0.70. A change of insulator was 0.69 eV off for electrons, against 0.64, and 0.87 for holes, against 0.92. Without silica, both were about twice as far off as predicting no change. Against internal photoemission, the conduction edges of insulators other than silica lay 0.5 eV too low on silicon, on average, and 0.5 eV too high on germanium. Barriers for holes were 0.7 eV too high on average, and Al₂O₃'s and HfO₂'s on silicon 0.9 to 2.3 eV too high. Nine of the alloy channels weren't compared, SiGe among them. The channel's gap, which the barrier for electrons subtracts, is unchecked, as are the density, the permittivity and the bonds.", "properties": {}}, "caveats": ["The potential feels no long-range field, and it sets where the ions near the interface end up, and so the interface's dipole. Melting eight pairs again in r²SCAN moved their mean barriers by up to 0.7 eV, and the standard errors leave that out.", "A stack has a gap if r²SCAN gives it over 0.3 eV at its one k-point. The others are averaged in, and the mean is unsound if they are the majority.", "By our own rule, a cell is partly crystallised if its cations' strongest Bragg peak is over half a perfect crystal's. Glassy ones have 0.15 to 0.4 of it, and some lie between.", "The hybrid's gaps of these glasses can miss those of real films by about 2 eV either way. Silica's is 9.9 eV against a measured 8.9 (Afanas'ev and Stesmans, 2000)."], "this_stack": {"electron_barrier_ev": 2.407, "hole_barrier_ev": 2.537, "r2scan_gap_at_one_k_point_ev": 1.3}, "mean_of_all_stacks": {"electron_barrier_ev": 2.441, "hole_barrier_ev": 2.502, "percent_with_a_gap": 100.0}, "partly_crystallised": false, "strongest_bragg_peak_of_the_cations": 0.34, "mean_atom_of_the_channel_faces": {"bonds_to_insulator_anions": 2.125, "bonds_to_insulator_cations": 0.062, "bonds_along_the_face": 0.0, "share_with_under_four_bonds": 0.0}, "largest_force_left_ev_angstrom": 0.807, "quench_ps": 13.8, "structure_from_learned_potential": {"lattice_angstrom": [[11.782, 0.0, 0.0], [0.0, 11.782, 0.0], [0.0, 0.0, 32.593]], "sites_fractional": [["Ga", 0.0462, 0.0198, 0.4475], ["In", 0.2612, 0.2368, 0.4592], ["Ga", 0.9922, 0.4868, 0.4525], ["In", 0.3398, 0.7963, 0.4539], ["Ga", 0.4794, 0.0463, 0.4652], ["In", 0.7666, 0.2799, 0.4583], ["Ga", 0.5209, 0.4999, 0.4516], ["In", 0.7075, 0.7177, 0.4464], ["As", 0.1241, 0.3714, 0.41], ["As", 0.388, 0.1327, 0.4039], ["As", 0.1417, 0.8654, 0.4107], ["As", 0.3963, 0.6238, 0.4059], ["As", 0.6228, 0.371, 0.406], ["As", 0.8905, 0.1308, 0.4112], ["As", 0.5959, 0.8779, 0.4101], ["As", 0.8856, 0.6257, 0.4089], ["Ga", 0.0013, 0.2528, 0.3627], ["In", 0.2535, 0.0014, 0.3612], ["Ga", 0.0057, 0.7527, 0.3633], ["In", 0.2489, 0.501, 0.3621], ["Ga", 0.5026, 0.2519, 0.3601], ["In", 0.7471, 0.9968, 0.3655], ["Ga", 0.5052, 0.7535, 0.3596], ["In", 0.7539, 0.503, 0.361], ["As", 0.1151, 0.125, 0.3163], ["As", 0.385, 0.375, 0.3163], ["As", 0.1151, 0.625, 0.3163], ["As", 0.385, 0.875, 0.3163], ["As", 0.6151, 0.125, 0.3163], ["As", 0.885, 0.375, 0.3163], ["As", 0.6151, 0.625, 0.3163], ["As", 0.885, 0.875, 0.3163], ["Ga", 0.0, 0.0, 0.2711], ["In", 0.25, 0.25, 0.2711], ["Ga", 0.0, 0.5, 0.2711], ["In", 0.25, 0.75, 0.2711], ["Ga", 0.5, 0.0, 0.2711], ["In", 0.75, 0.25, 0.2711], ["Ga", 0.5, 0.5, 0.2711], ["In", 0.75, 0.75, 0.2711], ["As", 0.1151, 0.375, 0.2259], ["As", 0.385, 0.125, 0.2259], ["As", 0.1151, 0.875, 0.2259], ["As", 0.385, 0.625, 0.2259], ["As", 0.6151, 0.375, 0.2259], ["As", 0.885, 0.125, 0.2259], ["As", 0.6151, 0.875, 0.2259], ["As", 0.885, 0.625, 0.2259], ["Ga", 0.0, 0.25, 0.1807], ["In", 0.25, 0.0, 0.1807], ["Ga", 0.0, 0.75, 0.1807], ["In", 0.25, 0.5, 0.1807], ["Ga", 0.5, 0.25, 0.1807], ["In", 0.75, 0.0, 0.1807], ["Ga", 0.5, 0.75, 0.1807], ["In", 0.75, 0.5, 0.1807], ["As", 0.1151, 0.125, 0.1356], ["As", 0.385, 0.375, 0.1356], ["As", 0.1151, 0.625, 0.1356], ["As", 0.385, 0.875, 0.1356], ["As", 0.6151, 0.125, 0.1356], ["As", 0.885, 0.375, 0.1356], ["As", 0.6151, 0.625, 0.1356], ["As", 0.885, 0.875, 0.1356], ["Ga", 0.995, 0.0053, 0.0887], ["In", 0.2463, 0.256, 0.0886], ["Ga", 0.0038, 0.4973, 0.093], ["In", 0.2455, 0.756, 0.0903], ["Ga", 0.4985, 0.0049, 0.0912], ["In", 0.7488, 0.2467, 0.0868], ["Ga", 0.499, 0.5017, 0.0895], ["In", 0.7411, 0.7565, 0.0912], ["As", 0.1094, 0.3842, 0.0422], ["As", 0.3922, 0.1344, 0.0456], ["As", 0.1127, 0.8855, 0.0424], ["As", 0.3783, 0.6285, 0.0462], ["As", 0.6197, 0.3835, 0.0412], ["As", 0.8769, 0.1151, 0.037], ["As", 0.6088, 0.8811, 0.044], ["As", 0.8872, 0.6276, 0.0532], ["Ga", 0.9907, 0.2564, 0.9968], ["In", 0.27, 0.9969, 0.0016], ["Ga", 0.9834, 0.7549, 0.0054], ["In", 0.212, 0.5485, 0.9998], ["Ga", 0.4903, 0.2733, 0.9963], ["In", 0.7559, 0.9601, 0.9896], ["Ga", 0.4849, 0.7601, 0.0011], ["In", 0.7928, 0.4849, 0.0046], ["Y", 0.7815, 0.0736, 0.6063], ["O", 0.5338, 0.1893, 0.9516], ["O", 0.9228, 0.7218, 0.7962], ["Y", 0.2993, 0.1029, 0.7357], ["O", 0.3449, 0.6807, 0.5025], ["Y", 0.4723, 0.0166, 0.9347], ["O", 0.1395, 0.1146, 0.48], ["O", 0.683, 0.3337, 0.5126], ["O", 0.9157, 0.8633, 0.5582], ["O", 0.1143, 0.1004, 0.5673], ["Y", 0.8085, 0.619, 0.8364], ["O", 0.5242, 0.0756, 0.8724], ["Y", 0.0153, 0.0768, 0.6889], ["Y", 0.8534, 0.8457, 0.6738], ["Y", 0.8108, 0.4433, 0.5439], ["O", 0.4125, 0.8833, 0.8905], ["Y", 0.4606, 0.1447, 0.6351], ["O", 0.9367, 0.2669, 0.8067], ["Y", 0.5447, 0.2683, 0.8852], ["O", 0.6792, 0.7574, 0.7659], ["Y", 0.9527, 0.6161, 0.7412], ["O", 0.1728, 0.909, 0.886], ["O", 0.372, 0.3697, 0.8877], ["O", 0.6144, 0.5982, 0.4811], ["O", 0.2744, 0.6939, 0.6318], ["O", 0.1067, 0.7411, 0.5584], ["O", 0.5671, 0.6748, 0.9634], ["O", 0.6638, 0.7107, 0.8676], ["O", 0.3795, 0.9381, 0.4884], ["O", 0.5109, 0.2798, 0.8188], ["O", 0.1498, 0.3996, 0.8198], ["O", 0.8951, 0.4678, 0.8689], ["O", 0.2615, 0.9128, 0.5804], ["O", 0.4495, 0.9706, 0.6297], ["Y", 0.5011, 0.8305, 0.7411], ["Y", 0.0373, 0.3204, 0.8637], ["O", 0.4362, 0.4436, 0.4959], ["O", 0.7208, 0.1863, 0.7734], ["O", 0.495, 0.7644, 0.6743], ["O", 0.9005, 0.7146, 0.8865], ["O", 0.7859, 0.796, 0.4948], ["O", 0.4685, 0.8306, 0.8116], ["O", 0.5762, 0.2134, 0.6833], ["O", 0.8043, 0.4092, 0.6129], ["O", 0.2434, 0.7038, 0.7212], ["O", 0.6136, 0.4209, 0.9174], ["Y", 0.1533, 0.8598, 0.7367], ["O", 0.0753, 0.6583, 0.9752], ["O", 0.1051, 0.5014, 0.7276], ["O", 0.1979, 0.2078, 0.8743], ["Y", 0.6662, 0.5872, 0.7384], ["Y", 0.1469, 0.6205, 0.6716], ["O", 0.7318, 0.2626, 0.8641], ["Y", 0.2302, 0.3353, 0.6831], ["O", 0.1263, 0.4288, 0.9114], ["Y", 0.2554, 0.295, 0.9353], ["O", 0.1652, 0.3819, 0.6225], ["Y", 0.0237, 0.2154, 0.5283], ["Y", 0.0059, 0.5843, 0.9171], ["O", 0.8773, 0.3457, 0.9738], ["Y", 0.3104, 0.5534, 0.7486], ["O", 0.9601, 0.1592, 0.8879], ["Y", 0.7675, 0.7469, 0.5592], ["Y", 0.0615, 0.5547, 0.5689], ["O", 0.0995, 0.2011, 0.9626], ["O", 0.8099, 0.6578, 0.7015], ["O", 0.0778, 0.5768, 0.4882], ["Y", 0.5905, 0.8838, 0.863], ["Y", 0.7031, 0.0999, 0.7099], ["Y", 0.6619, 0.3273, 0.6431], ["Y", 0.9861, 0.7638, 0.506], ["Y", 0.7399, 0.7275, 0.9318], ["O", 0.7005, 0.9694, 0.6588], ["O", 0.3594, 0.5049, 0.8111], ["O", 0.0216, 0.7533, 0.7002], ["O", 0.8194, 0.2063, 0.657], ["Y", 0.7532, 0.3484, 0.8014], ["O", 0.621, 0.1962, 0.5961], ["Y", 0.7897, 0.9842, 0.5108], ["Y", 0.2941, 0.7351, 0.5643], ["O", 0.6289, 0.5095, 0.6719], ["O", 0.3998, 0.1634, 0.4961], ["O", 0.2494, 0.294, 0.7527], ["Y", 0.3228, 0.2915, 0.8186], ["Y", 0.2822, 0.0606, 0.5397], ["O", 0.2098, 0.3307, 0.513], ["O", 0.8492, 0.4768, 0.7635], ["Y", 0.1158, 0.0763, 0.9094], ["O", 0.5749, 0.0032, 0.7446], ["O", 0.9885, 0.5462, 0.6359], ["Y", 0.2898, 0.7635, 0.9165], ["O", 0.9636, 0.9438, 0.4849], ["Y", 0.5218, 0.5621, 0.5448], ["O", 0.9851, 0.3718, 0.5647], ["Y", 0.0604, 0.3411, 0.7614], ["Y", 0.5061, 0.6276, 0.8227], ["Y", 0.5516, 0.2182, 0.5333], ["O", 0.6897, 0.5723, 0.5713], ["O", 0.8635, 0.8194, 0.976], ["O", 0.407, 0.6333, 0.8817], ["O", 0.9387, 0.9539, 0.8254], ["Y", 0.5874, 0.8553, 0.6228], ["O", 0.8663, 0.9759, 0.7246], ["Y", 0.2568, 0.5162, 0.4896], ["Y", 0.2555, 0.5201, 0.8673], ["O", 0.2942, 0.5912, 0.9468], ["Y", 0.0689, 0.9288, 0.5929], ["O", 0.4822, 0.7038, 0.5868], ["O", 0.3804, 0.1937, 0.5758], ["O", 0.3245, 0.4973, 0.6844], ["O", 0.6193, 0.0812, 0.4905], ["Y", 0.3175, 0.9342, 0.8329], ["O", 0.1265, 0.0502, 0.7403], ["O", 0.7045, 0.9839, 0.8248], ["O", 0.6598, 0.5229, 0.8069], ["O", 0.6902, 0.9304, 0.568], ["O", 0.4604, 0.447, 0.5962], ["O", 0.3863, 0.3767, 0.9759], ["O", 0.9304, 0.9842, 0.636], ["Y", 0.8518, 0.1133, 0.8375], ["O", 0.317, 0.1806, 0.6746], ["O", 0.7561, 0.7543, 0.6264], ["O", 0.3343, 0.922, 0.7226], ["O", 0.1848, 0.8382, 0.8021], ["O", 0.9007, 0.6148, 0.5426], ["Y", 0.7881, 0.38, 0.9143], ["O", 0.8166, 0.5586, 0.9462], ["O", 0.6582, 0.9153, 0.9348], ["O", 0.3595, 0.0974, 0.8004], ["Y", 0.8112, 0.8837, 0.7814], ["O", 0.483, 0.6297, 0.7526], ["O", 0.1424, 0.9431, 0.6619], ["Y", 0.4694, 0.5259, 0.9364], ["Y", 0.0445, 0.8112, 0.8461], ["O", 0.3793, 0.8604, 0.9751], ["Y", 0.9725, 0.3493, 0.6334], ["O", 0.9028, 0.3834, 0.4817], ["O", 0.8602, 0.1305, 0.5449], ["Y", 0.5631, 0.1064, 0.8014], ["Y", 0.3143, 0.872, 0.6552], ["O", 0.2922, 0.0829, 0.9452], ["O", 0.1445, 0.6677, 0.88], ["Y", 0.4513, 0.5928, 0.6469], ["Y", 0.2954, 0.3647, 0.5754], ["O", 0.0502, 0.2673, 0.6932], ["Y", 0.7848, 0.5792, 0.6401], ["O", 0.2469, 0.5386, 0.5553]]}, "structure_after_r2scan": {"lattice_angstrom": [[11.782, 0.0, 0.0], [0.0, 11.782, 0.0], [0.0, 0.0, 32.593]], "sites_fractional": [["Ga", 0.0354, 0.0083, 0.4484], ["In", 0.2581, 0.2179, 0.4631], ["Ga", 0.9816, 0.4727, 0.4537], ["In", 0.3134, 0.7917, 0.4507], ["Ga", 0.4765, 0.0277, 0.4666], ["In", 0.7518, 0.2733, 0.46], ["Ga", 0.5102, 0.5022, 0.4474], ["In", 0.7046, 0.7099, 0.4469], ["As", 0.1225, 0.3631, 0.4119], ["As", 0.3889, 0.1286, 0.4059], ["As", 0.1332, 0.8666, 0.4068], ["As", 0.3931, 0.6296, 0.4031], ["As", 0.6176, 0.3679, 0.4055], ["As", 0.8849, 0.1295, 0.4128], ["As", 0.5987, 0.8743, 0.4102], ["As", 0.8848, 0.6207, 0.4096], ["Ga", 0.9987, 0.2494, 0.3637], ["In", 0.2544, 0.0032, 0.3612], ["Ga", 0.0014, 0.7487, 0.3628], ["In", 0.2461, 0.4978, 0.3634], ["Ga", 0.4992, 0.2486, 0.3603], ["In", 0.7473, 0.9959, 0.3664], ["Ga", 0.5065, 0.7547, 0.3593], ["In", 0.7519, 0.5, 0.3616], ["As", 0.1151, 0.125, 0.3163], ["As", 0.385, 0.375, 0.3163], ["As", 0.1151, 0.625, 0.3163], ["As", 0.385, 0.875, 0.3163], ["As", 0.6151, 0.125, 0.3163], ["As", 0.885, 0.375, 0.3163], ["As", 0.6151, 0.625, 0.3163], ["As", 0.885, 0.875, 0.3163], ["Ga", 0.0, 0.0, 0.2711], ["In", 0.25, 0.25, 0.2711], ["Ga", 0.0, 0.5, 0.2711], ["In", 0.25, 0.75, 0.2711], ["Ga", 0.5, 0.0, 0.2711], ["In", 0.75, 0.25, 0.2711], ["Ga", 0.5, 0.5, 0.2711], ["In", 0.75, 0.75, 0.2711], ["As", 0.1151, 0.375, 0.2259], ["As", 0.385, 0.125, 0.2259], ["As", 0.1151, 0.875, 0.2259], ["As", 0.385, 0.625, 0.2259], ["As", 0.6151, 0.375, 0.2259], ["As", 0.885, 0.125, 0.2259], ["As", 0.6151, 0.875, 0.2259], ["As", 0.885, 0.625, 0.2259], ["Ga", 0.0, 0.25, 0.1807], ["In", 0.25, 0.0, 0.1807], ["Ga", 0.0, 0.75, 0.1807], ["In", 0.25, 0.5, 0.1807], ["Ga", 0.5, 0.25, 0.1807], ["In", 0.75, 0.0, 0.1807], ["Ga", 0.5, 0.75, 0.1807], ["In", 0.75, 0.5, 0.1807], ["As", 0.1151, 0.125, 0.1356], ["As", 0.385, 0.375, 0.1356], ["As", 0.1151, 0.625, 0.1356], ["As", 0.385, 0.875, 0.1356], ["As", 0.6151, 0.125, 0.1356], ["As", 0.885, 0.375, 0.1356], ["As", 0.6151, 0.625, 0.1356], ["As", 0.885, 0.875, 0.1356], ["Ga", 0.9964, 0.0022, 0.0883], ["In", 0.2477, 0.2533, 0.0885], ["Ga", 0.0047, 0.4957, 0.0926], ["In", 0.2476, 0.7532, 0.0901], ["Ga", 0.5003, 0.0022, 0.0908], ["In", 0.7507, 0.2435, 0.0866], ["Ga", 0.5004, 0.4987, 0.0894], ["In", 0.7417, 0.7557, 0.0911], ["As", 0.1086, 0.3778, 0.0422], ["As", 0.39, 0.1271, 0.0454], ["As", 0.1116, 0.8782, 0.0418], ["As", 0.3791, 0.6227, 0.0463], ["As", 0.6174, 0.3764, 0.0409], ["As", 0.8754, 0.1065, 0.0371], ["As", 0.608, 0.876, 0.0429], ["As", 0.8835, 0.622, 0.0533], ["Ga", 0.9914, 0.2452, 0.9972], ["In", 0.2727, 0.9848, 0.0012], ["Ga", 0.982, 0.7445, 0.0052], ["In", 0.214, 0.539, 0.0002], ["Ga", 0.4876, 0.2615, 0.9961], ["In", 0.7565, 0.9481, 0.9879], ["Ga", 0.4869, 0.7502, 0.0001], ["In", 0.792, 0.4763, 0.0049], ["Y", 0.781, 0.0625, 0.609], ["O", 0.53, 0.1781, 0.9508], ["O", 0.9193, 0.7064, 0.7978], ["Y", 0.3033, 0.0803, 0.7366], ["O", 0.2856, 0.6756, 0.4961], ["Y", 0.4735, 0.003, 0.9329], ["O", 0.1309, 0.0989, 0.4813], ["O", 0.6676, 0.3262, 0.5158], ["O", 0.9083, 0.8431, 0.5593], ["O", 0.1112, 0.08, 0.5711], ["Y", 0.8199, 0.5967, 0.8363], ["O", 0.5353, 0.0635, 0.8722], ["Y", 0.0009, 0.064, 0.689], ["Y", 0.8233, 0.8384, 0.6805], ["Y", 0.8111, 0.4179, 0.5476], ["O", 0.4165, 0.8701, 0.888], ["Y", 0.4684, 0.1197, 0.6388], ["O", 0.9394, 0.2401, 0.8098], ["Y", 0.5425, 0.2575, 0.8845], ["O", 0.6976, 0.7797, 0.737], ["Y", 0.9675, 0.6009, 0.7422], ["O", 0.1755, 0.8921, 0.8843], ["O", 0.368, 0.3558, 0.8877], ["O", 0.6062, 0.5914, 0.4796], ["O", 0.2813, 0.6668, 0.6278], ["O", 0.0985, 0.7167, 0.5628], ["O", 0.5685, 0.6642, 0.9626], ["O", 0.6696, 0.6995, 0.8639], ["O", 0.3755, 0.9194, 0.4881], ["O", 0.4958, 0.2639, 0.8201], ["O", 0.1527, 0.3787, 0.8234], ["O", 0.8976, 0.4477, 0.8724], ["O", 0.2505, 0.8874, 0.5801], ["O", 0.4326, 0.9495, 0.6263], ["Y", 0.507, 0.8381, 0.7366], ["Y", 0.0356, 0.3025, 0.8668], ["O", 0.4251, 0.4421, 0.4903], ["O", 0.7129, 0.1897, 0.7721], ["O", 0.4879, 0.7506, 0.672], ["O", 0.9042, 0.6965, 0.8868], ["O", 0.7814, 0.7733, 0.498], ["O", 0.4822, 0.8238, 0.8087], ["O", 0.5839, 0.2246, 0.6791], ["O", 0.7995, 0.3832, 0.618], ["O", 0.2184, 0.6936, 0.7095], ["O", 0.6114, 0.4121, 0.9149], ["Y", 0.1403, 0.8484, 0.7342], ["O", 0.0749, 0.6467, 0.9762], ["O", 0.121, 0.4844, 0.7277], ["O", 0.194, 0.1894, 0.876], ["Y", 0.6541, 0.5921, 0.7309], ["Y", 0.1634, 0.568, 0.664], ["O", 0.7307, 0.2538, 0.863], ["Y", 0.2376, 0.3174, 0.6905], ["O", 0.1273, 0.4132, 0.9133], ["Y", 0.2544, 0.2805, 0.9361], ["O", 0.1728, 0.3824, 0.6292], ["Y", 0.0227, 0.192, 0.5315], ["Y", 0.0089, 0.5675, 0.9188], ["O", 0.8773, 0.3355, 0.9749], ["Y", 0.3101, 0.5689, 0.7465], ["O", 0.9567, 0.1404, 0.8911], ["Y", 0.7591, 0.7265, 0.5624], ["Y", 0.0594, 0.5326, 0.5692], ["O", 0.0996, 0.1863, 0.9636], ["O", 0.8223, 0.5856, 0.7043], ["O", 0.0617, 0.5533, 0.4931], ["Y", 0.5964, 0.8758, 0.861], ["Y", 0.7001, 0.1086, 0.7097], ["Y", 0.6247, 0.3422, 0.6335], ["Y", 0.98, 0.7425, 0.5095], ["Y", 0.7421, 0.7144, 0.9296], ["O", 0.6755, 0.9713, 0.6586], ["O", 0.3525, 0.5192, 0.8084], ["O", 0.9767, 0.7711, 0.7136], ["O", 0.8497, 0.1741, 0.6594], ["Y", 0.7691, 0.3398, 0.802], ["O", 0.6208, 0.1768, 0.5964], ["Y", 0.7866, 0.9634, 0.5133], ["Y", 0.2899, 0.7156, 0.5614], ["O", 0.6184, 0.5106, 0.6685], ["O", 0.3959, 0.1411, 0.4995], ["O", 0.2467, 0.2643, 0.7563], ["Y", 0.3099, 0.2583, 0.8213], ["Y", 0.2814, 0.0401, 0.5457], ["O", 0.2063, 0.3076, 0.5175], ["O", 0.9068, 0.4559, 0.7792], ["Y", 0.1156, 0.0571, 0.9105], ["O", 0.5428, 0.0255, 0.7394], ["O", 0.9901, 0.5276, 0.6361], ["Y", 0.2935, 0.7497, 0.9156], ["O", 0.958, 0.9213, 0.4843], ["Y", 0.5286, 0.5316, 0.5425], ["O", 0.9855, 0.3474, 0.5685], ["Y", 0.0582, 0.3311, 0.7652], ["Y", 0.5077, 0.6199, 0.8218], ["Y", 0.549, 0.1939, 0.5356], ["O", 0.6869, 0.542, 0.5734], ["O", 0.8643, 0.809, 0.9745], ["O", 0.4102, 0.6205, 0.8818], ["O", 0.9442, 0.9396, 0.826], ["Y", 0.5784, 0.8454, 0.6209], ["O", 0.8533, 0.9879, 0.7257], ["Y", 0.244, 0.4962, 0.4903], ["Y", 0.2569, 0.5048, 0.8657], ["O", 0.2958, 0.5824, 0.9476], ["Y", 0.0605, 0.9023, 0.5967], ["O", 0.4839, 0.6807, 0.5803], ["O", 0.3811, 0.1743, 0.5804], ["O", 0.3352, 0.4848, 0.6863], ["O", 0.618, 0.064, 0.4914], ["Y", 0.317, 0.9077, 0.8302], ["O", 0.1259, 0.0339, 0.738], ["O", 0.7072, 0.9694, 0.8184], ["O", 0.6719, 0.5234, 0.7973], ["O", 0.6863, 0.9114, 0.5689], ["O", 0.4689, 0.4168, 0.5958], ["O", 0.3849, 0.3664, 0.976], ["O", 0.9169, 0.9554, 0.6387], ["Y", 0.8518, 0.0961, 0.8397], ["O", 0.326, 0.1664, 0.6771], ["O", 0.7438, 0.7353, 0.6308], ["O", 0.3306, 0.8995, 0.7221], ["O", 0.1838, 0.8081, 0.7997], ["O", 0.893, 0.5931, 0.5492], ["Y", 0.7849, 0.3654, 0.9159], ["O", 0.8147, 0.5464, 0.9465], ["O", 0.661, 0.9023, 0.9328], ["O", 0.3531, 0.0733, 0.8031], ["Y", 0.8292, 0.8718, 0.7783], ["O", 0.4828, 0.6437, 0.7529], ["O", 0.1343, 0.9145, 0.6617], ["Y", 0.4692, 0.5145, 0.9366], ["Y", 0.0464, 0.792, 0.8464], ["O", 0.3812, 0.8499, 0.9738], ["Y", 0.9708, 0.3268, 0.638], ["O", 0.8885, 0.3735, 0.4829], ["O", 0.8561, 0.1131, 0.5457], ["Y", 0.5608, 0.1, 0.8006], ["Y", 0.3044, 0.8426, 0.6557], ["O", 0.292, 0.0678, 0.9443], ["O", 0.1456, 0.6512, 0.8808], ["Y", 0.4529, 0.5838, 0.643], ["Y", 0.2927, 0.3433, 0.5793], ["O", 0.0546, 0.2569, 0.696], ["Y", 0.7966, 0.5598, 0.6404], ["O", 0.2507, 0.5166, 0.5559]]}, "definitions": "The barrier for holes is the channel's valence edge less the insulator's, and that for electrons is the insulator's conduction edge less the channel's. By our own rule, the glass's valence edge passes over one filled level for every 20 anions, which in oxides usually puts it 0.2 to 0.7 eV under the highest, and with nitrogen can put it further. Its conduction edge passes over up to as many empty levels that are spread over fewer than ten atoms.", "run_times": ["r²SCAN and HSE06 on the channel's crystal in our DFT code (8 atoms): 279 s on 16 vCPUs (AMD EPYC).", "melt, quench and vibrations of the glass with PET-MAD, 6 runs (100 atoms): 794 to 1,457 s each on 4 vCPUs (AMD EPYC, Intel Xeon).", "r²SCAN relaxation of the glass in our DFT code, 6 runs (100 atoms): 71 to 793 s each on 16 vCPUs (AMD EPYC, Intel Xeon).", "levels of the glass in our DFT code, once with HSE06 and twice with dielectric-dependent PBE0, 6 runs (100 atoms): 268 to 374 s each on 16 vCPUs (AMD EPYC, Intel Xeon).", "melt and quench of the insulator on the channel with PET-MAD, 10 runs (235 atoms): 1,057 to 1,634 s each on 16 vCPUs (AMD EPYC).", "r²SCAN relaxation of the stack in our DFT code, 10 runs (235 atoms): 208 to 559 s each on 16 vCPUs (AMD EPYC, Intel Xeon)."]}